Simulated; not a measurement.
{"formula": "Er2HfS5", "space_group": "Pnma", "property": "effective masses", "method": {"name": "r²SCAN without spin–orbit coupling or phonons, as the bare bands' conductivity masses, averaged over each edge's carriers at 300 K", "program": "Our DFT code and BoltzTraP2 26.3.1", "known_error": "We have no test with 4f electrons in the core, and in our tests against HSE06 with spin–orbit coupling, r²SCAN's mean masses were 8% off for the electrons of 12 semiconductors and 13% off for the holes of nine, which were mostly too light."}, "notes": ["A carrier's mass is the harmonic mean over directions.", "The distance to the next band is the least at one k-point, among the states within 0.1 eV of the edge.", "Real 4f levels, which are left out, can lie within the gap, and then take the place of a band edge.", "The remaining notes are on the crystal's structure and ground state.", "Er is calculated as trivalent, with its 4f electrons held in the core, so their moment and levels are left out. Its PAW file is pslibrary's, regenerated with an added f projector that was set by agreement with VASP.", "The gap in r²SCAN is typically 20 to 30% too narrow, by our tests.", "The ground state's values with spin–orbit coupling are our DFT code's without it, plus the changes that VASP finds in r²SCAN, since our DFT code can't add it with our PAW files that hold 4f electrons in the core."], "structure": {"cell": {"a": 11.498, "b": 7.657, "c": 7.207}, "sites": [["Er", "8d", 0.1793, 0.003, 0.0191], ["Hf", "4c", 0.4951, 0.25, 0.0757], ["S", "4c", 0.2078, 0.25, 0.3081], ["S", "4c", 0.3193, 0.25, 0.8299], ["S", "4c", 0.497, 0.25, 0.4485], ["S", "8d", 0.0956, 0.036, 0.6598]], "relaxed_in": "r²SCAN", "starting_structure": "a calculated one from the Materials Project"}, "values": {"electron_mass_mₑ": 0.74, "electron_masses_by_direction_mₑ": {"along b": 0.48, "along c": 0.87, "along a": 1.3}, "electron_density_of_states_mass_mₑ": 0.78, "effective_density_of_conduction_states_at_300_K_per_cm3": 1.7e+19, "conduction_bottom_at": "Γ", "distance_to_the_next_conduction_band_eV": 0.34, "hole_mass_mₑ": 0.74, "hole_masses_by_direction_mₑ": {"along c": 0.56, "along b": 0.83, "along a": 0.96}, "hole_density_of_states_mass_mₑ": 0.72, "effective_density_of_valence_states_at_300_K_per_cm3": 1.5e+19, "valence_top_at": "Γ", "distance_to_the_next_valence_band_eV": 0.09}, "ground_state": {"method": "r²SCAN", "program": "our DFT code", "energy_above_hull_meV_per_atom": 25, "magnetic_order_without_4f_moments": "none"}, "run_times": {"this_property": ["Our DFT code, r²SCAN single point with band energies, 6 runs (32 atoms, 18 k-points): from 17 s (bands at 24 k-points) to 87 s (bands at 320 k-points) on 16 vCPUs (AMD EPYC), summing to 5.7 min.", "BoltzTraP2, band interpolation and Boltzmann transport (32 atoms, 6 bands, 521 irreducible k-points): 10 s on 4 vCPUs (AMD EPYC).", "Together these used 92 vCPU-minutes."]}}